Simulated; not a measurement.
{"material": "Ca₅Ag₃ on Si(111)", "family": "metallic compounds on silicon and germanium", "design": {"semiconductor": "Si", "face": "(111)", "contact": "Ca5Ag3"}, "name": "Ca₅Ag₃ on Si(111)", "semiconductor": "Si", "semiconductor_face": "(111)", "contact": "Ca5Ag3", "contact_structure": "relaxed from COD 1509954", "contact_space_group": "I4/mcm", "spin": "none, so any magnetic order is left out", "terminating_element": null, "segregated_element": null, "method": "Periodic cells of alternating semiconductor and contact, each with two interfaces and its own orientation of the contact, which takes the strain. The learned potential PET-MAD chose each cell's endings and arrangement. Our DFT code then relaxed all but the semiconductor's middle in r²SCAN (PAW, 480 eV). A barrier joins r²SCAN's Fermi level to the bulk's HSE06 band edges through the electrostatic potential in that middle, with spin–orbit coupling in the valence edge. It and the interface energy are means of the cell's two interfaces. The interface energy is against the bulk semiconductor and the strained contact, whose strain energy is the learned potential's, at the chemical potentials given, which are in the middle of any range that is left free, and against the pure element for any added atoms. That with no reservoir has each cell at the potentials that favour it least, of those that the two crystals allow. A relaxation has settled once its forces are under 0.12 eV/Å and the next step promises under 0.03 eV, or once they are under 0.35 eV/Å and two steps have gained under 0.03 eV.", "check_against_measurements": {"summary": "This method failed its comparison with measurements on such contacts. Against published barriers of 12 compound contacts on Si and Ge, half of them sputtered nitrides and most with one reading, it was 0.30 eV off (root mean square). The difference between two contacts was 0.36 eV off, which is worse than the 0.26 eV of predicting none, and had the right sign in only 7 of 18 pairs that differ by 0.2 eV or more. Three of the nitrides, including the worst miss, had an amorphous layer at the interface, which the calculation lacks, but it fails without them too. SiGe and interface energies are unchecked. So these values are this method's, and aren't known to be a real contact's.", "properties": {}}, "notes": ["every interface is clean and at 0 K; the search lets the outer 3 to 4 Å of each crystal mix, which for a reactive metal can take up most or all of the contact, as that may be only 11 Å thick", "the search is short and can miss the lowest arrangement, and the barriers have no image lowering or band bending", "the k-mesh is shifted to leave out the zone's centre, so states at a band's very edge aren't sampled; a negative barrier means that the Fermi level lies in the band, and its size is rough", "VASP supplied the band edges' small steps from the k-mesh to the true extrema, and the spin–orbit shift"], "caution": "Some of these results are doubtful; see the notes after them.", "electron_barrier_eV": 0.44, "hole_barrier_eV": 0.68, "hse06_band_gap_eV": 1.12, "interface_energy_J_per_m2": 0.02, "interface_energy_with_no_reservoir_J_per_m2": 0.08, "values_are": "means over the cells", "cells_without_a_result": 0, "barrier_standard_error_eV": 0.1, "barrier_standard_error_is": "from the 0.14 eV by which such a contact's cells usually scatter", "chemical_potentials_against_the_elements_eV": {"Si": 0.0, "Ca": -0.21, "Ag": -0.34}, "cells": [{"contact_face": "(103)", "contact_strains_percent": [-3.3, -5.4], "area_angstrom2": 102.5, "formula": "Ag16Ca30Si129", "electron_barrier_eV": 0.38, "hole_barrier_eV": 0.74, "interface_energy_J_per_m2": -0.02, "k_mesh": [4, 2, 1], "largest_force_eV_per_angstrom": 0.059, "relaxation_settled": true, "thickest_mixed_layer_angstrom": 0.9, "contact_atoms": 46, "contact_atoms_over_3.6_angstrom_from_the_semiconductors": 28, "structure_from_the_learned_potential": {"lattice_angstrom": [[-7.693, 0.0, 0.0], [3.846, -13.324, 0.0], [0.797, 5.585, 38.048]], "species": ["Ca", "Ag", "Ag", "Ca", "Ag", "Ca", "Ag", "Si", "Ag", "Ca", "Ca", "Ca", "Ca", "Ca", "Ca", "Si", "Si", "Si", "Si", "Si", "Si", "Si", "Si", "Si", "Si", "Si", "Si", "Si", "Si", "Si", "Si", "Si", "Si", "Si", "Si", "Si", "Si", "Si", "Si", "Si", "Si", "Si", "Si", "Si", "Si", "Si", "Si", "Si", "Si", "Si", "Si", "Si", "Si", "Si", "Si", "Si", "Si", "Si", "Si", "Si", "Si", "Si", "Si", "Si", "Si", "Si", "Si", "Si", "Si", "Si", "Si", "Si", "Si", "Si", "Si", "Si", "Si", "Si", "Si", "Si", "Si", "Si", "Si", "Si", "Si", "Si", "Si", "Si", "Si", "Si", "Si", "Si", "Si", "Si", "Si", "Si", "Si", "Si", "Si", "Si", "Si", "Si", "Si", "Si", "Si", "Si", "Si", "Si", "Si", "Si", "Si", "Si", "Si", "Si", "Si", "Si", "Si", "Si", "Si", "Si", "Si", "Si", "Si", "Si", "Si", "Si", "Si", "Si", "Si", "Si", "Si", "Si", "Si", "Si", "Si", "Si", "Si", "Si", "Si", "Si", "Si", "Si", "Si", "Ca", "Ca", "Ca", "Ca", "Ca", "Ag", "Ca", "Ca", "Ag", "Ag", "Ag", "Ca", "Ag", "Ca", "Ca", "Ca", "Ca", "Ag", "Ca", "Ag", "Ca", "Ag", "Ca", "Ca", "Ca", "Ag", "Ca", "Ag", "Ca", "Ag", "Ca", "Ca"], "cartesian_positions_angstrom": [[-3.142, -3.372, -16.203], [-3.385, -12.277, -15.99], [-0.438, -5.232, -16.115], [1.173, -7.896, -16.251], [-3.582, -6.646, -15.949], [0.48, -2.29, -15.103], [0.113, -10.571, -15.394], [-2.163, -1.727, -13.957], [-4.608, -1.798, -13.69], [-3.83, -8.804, -13.589], [2.017, -12.142, -13.675], [-5.694, -5.368, -13.601], [-1.861, -12.165, -13.303], [-1.911, -5.248, -13.438], [-0.054, -8.802, -13.08], [-5.774, -1.197, -11.518], [-3.859, -11.057, -11.469], [-1.944, -1.193, -11.572], [1.978, -7.692, -11.402], [0.061, -4.381, -11.492], [-1.993, -7.683, -11.386], [0.066, -11.132, -11.37], [-3.86, -4.39, -11.436], [-7.706, -0.02, -10.731], [-3.848, -0.062, -10.64], [-1.911, -9.965, -10.609], [1.953, -9.94, -10.566], [0.004, -6.596, -10.599], [-1.894, -3.353, -10.617], [-5.758, -3.332, -10.542], [-3.858, -6.569, -10.492], [-7.695, 0.0, -8.325], [-3.841, -0.014, -8.271], [-1.913, -9.999, -8.243], [1.933, -9.987, -8.215], [-0.0, -6.661, -8.237], [-1.91, -3.328, -8.256], [-5.769, -3.327, -8.203], [-3.845, -6.655, -8.166], [1.929, -12.224, -7.482], [-1.924, -12.23, -7.487], [0.004, -8.882, -7.464], [-0.001, -2.204, -7.466], [-3.833, -2.224, -7.46], [-3.833, -8.889, -7.452], [-1.911, -5.54, -7.454], [-5.778, -5.55, -7.444], [0.0, -2.221, -5.104], [1.923, -12.214, -5.104], [0.0, -8.883, -5.104], [-3.846, -2.221, -5.104], [-1.923, -12.214, -5.104], [-3.846, -8.883, -5.104], [-5.77, -5.552, -5.104], [-1.923, -5.552, -5.104], [-5.77, -1.11, -4.318], [-3.846, -11.104, -4.318], [1.923, -7.773, -4.318], [-1.923, -1.11, -4.318], [0.0, -11.104, -4.318], [-1.923, -7.773, -4.318], [-3.846, -4.442, -4.318], [0.0, -4.442, -4.318], [-5.77, -1.11, -1.963], [-3.846, -11.104, -1.963], [1.923, -7.773, -1.963], [-1.923, -1.11, -1.963], [0.0, -11.104, -1.963], [-1.923, -7.773, -1.963], [-3.846, -4.442, -1.963], [0.0, -4.442, -1.963], [-3.846, 0.0, -1.178], [-1.923, -9.993, -1.178], [-3.846, -6.662, -1.178], [0.0, 0.0, -1.178], [1.923, -9.993, -1.178], [0.0, -6.662, -1.178], [-1.923, -3.331, -1.178], [-5.77, -3.331, -1.178], [-3.846, 0.0, 1.178], [-1.923, -9.993, 1.178], [-3.846, -6.662, 1.178], [0.0, 0.0, 1.178], [1.923, -9.993, 1.178], [0.0, -6.662, 1.178], [-1.923, -3.331, 1.178], [-5.77, -3.331, 1.178], [1.923, -12.214, 1.963], [0.0, -8.883, 1.963], [-1.923, -5.552, 1.963], [-1.923, -12.214, 1.963], [-3.846, -8.883, 1.963], [-5.77, -5.552, 1.963], [0.0, -2.221, 1.963], [-3.846, -2.221, 1.963], [1.923, -12.214, 4.318], [0.0, -8.883, 4.318], [-1.923, -5.552, 4.318], [-1.923, -12.214, 4.318], [-3.846, -8.883, 4.318], [-5.77, -5.552, 4.318], [0.0, -2.221, 4.318], [-3.846, -2.221, 4.318], [-3.846, -11.104, 5.104], [1.923, -7.773, 5.104], [0.0, -4.442, 5.104], [0.0, -11.104, 5.104], [-1.923, -7.773, 5.104], [-3.846, -4.442, 5.104], [-5.77, -1.11, 5.104], [-1.923, -1.11, 5.104], [-0.013, -11.096, 7.459], [1.933, -7.769, 7.457], [-1.936, -7.778, 7.458], [-1.912, -1.118, 7.461], [-3.862, -11.113, 7.469], [-3.848, -4.428, 7.464], [-5.786, -1.123, 7.469], [-0.015, -4.449, 7.464], [-3.844, -0.008, 8.179], [-0.003, -6.68, 8.203], [1.913, -9.986, 8.237], [-1.947, -9.997, 8.241], [-3.842, -6.639, 8.236], [-5.785, -3.352, 8.246], [-1.927, -3.329, 8.262], [-7.698, -0.001, 8.275], [-3.833, -0.011, 10.511], [-0.003, -6.752, 10.543], [1.868, -9.961, 10.597], [-1.963, -10.002, 10.6], [-3.832, -6.607, 10.598], [-5.812, -3.393, 10.611], [-1.917, -3.32, 10.639], [-7.668, 0.004, 10.658], [-3.896, -8.811, 11.408], [-3.915, -2.195, 11.402], [1.856, -12.183, 11.434], [-1.823, -5.575, 11.452], [-0.072, -8.931, 11.512], [-1.814, -12.227, 11.461], [-5.841, -5.646, 11.48], [0.023, -2.234, 11.515], [-3.738, -11.048, 13.125], [-3.818, -4.488, 13.165], [-2.025, -7.766, 13.63], [-2.023, -1.119, 13.408], [1.717, -8.24, 13.788], [0.546, -11.597, 13.757], [-5.837, -0.911, 13.754], [0.118, -4.414, 13.798], [-4.698, -3.103, 15.508], [-0.364, -6.886, 16.119], [-3.769, -8.777, 16.15], [2.657, -11.578, 16.119], [-0.54, -1.425, 16.042], [-5.119, -5.94, 16.408], [-1.112, -10.446, 16.313], [-3.57, -0.653, 16.795], [-2.036, -4.029, 17.011], [-2.618, -13.061, 17.316], [1.479, -8.524, 18.297], [0.233, -5.674, 18.667], [-6.29, -2.849, 17.966], [1.08, -11.499, 18.63], [-2.292, -7.488, 18.716], [-3.615, -10.74, 19.277], [-1.09, -0.692, 19.442], [-0.809, -9.927, 19.922], [-4.835, -5.404, 20.337], [-3.605, -2.51, 19.524], [-1.04, -12.981, 20.061], [-4.524, -8.424, 21.163], [-1.364, -4.091, 20.999], [0.262, -7.741, 21.67]]}, "structure_relaxed_in_r2scan": {"lattice_angstrom": [[-7.693, 0.0, 0.0], [3.846, -13.324, 0.0], [0.798, 5.554, 38.152]], "species": ["Ca", "Ag", "Ag", "Ca", "Ag", "Ca", "Ag", "Si", "Ag", "Ca", "Ca", "Ca", "Ca", "Ca", "Ca", "Si", "Si", "Si", "Si", "Si", "Si", "Si", "Si", "Si", "Si", "Si", "Si", "Si", "Si", "Si", "Si", "Si", "Si", "Si", "Si", "Si", "Si", "Si", "Si", "Si", "Si", "Si", "Si", "Si", "Si", "Si", "Si", "Si", "Si", "Si", "Si", "Si", "Si", "Si", "Si", "Si", "Si", "Si", "Si", "Si", "Si", "Si", "Si", "Si", "Si", "Si", "Si", "Si", "Si", "Si", "Si", "Si", "Si", "Si", "Si", "Si", "Si", "Si", "Si", "Si", "Si", "Si", "Si", "Si", "Si", "Si", "Si", "Si", "Si", "Si", "Si", "Si", "Si", "Si", "Si", "Si", "Si", "Si", "Si", "Si", "Si", "Si", "Si", "Si", "Si", "Si", "Si", "Si", "Si", "Si", "Si", "Si", "Si", "Si", "Si", "Si", "Si", "Si", "Si", "Si", "Si", "Si", "Si", "Si", "Si", "Si", "Si", "Si", "Si", "Si", "Si", "Si", "Si", "Si", "Si", "Si", "Si", "Si", "Si", "Si", "Si", "Si", "Si", "Ca", "Ca", "Ca", "Ca", "Ca", "Ag", "Ca", "Ca", "Ag", "Ag", "Ag", "Ca", "Ag", "Ca", "Ca", "Ca", "Ca", "Ag", "Ca", "Ag", "Ca", "Ag", "Ca", "Ca", "Ca", "Ag", "Ca", "Ag", "Ca", "Ag", "Ca", "Ca"], "cartesian_positions_angstrom": [[-3.151, -3.306, -16.235], [-3.391, -12.283, -16.042], [-0.489, -5.2, -16.193], [1.164, -7.862, -16.246], [-3.578, -6.643, -16.006], [0.439, -2.234, -15.278], [0.093, -10.536, -15.393], [-2.168, -1.726, -13.944], [-4.649, -1.808, -13.73], [-3.821, -8.781, -13.612], [2.044, -12.136, -13.724], [-5.676, -5.28, -13.63], [-1.86, -12.185, -13.325], [-1.908, -5.238, -13.476], [-0.045, -8.803, -13.06], [-5.773, -1.199, -11.517], [-3.859, -11.061, -11.465], [-1.958, -1.194, -11.578], [1.983, -7.688, -11.401], [0.049, -4.411, -11.474], [-1.999, -7.693, -11.373], [0.066, -11.143, -11.369], [-3.852, -4.416, -11.435], [-7.711, -0.032, -10.736], [-3.856, -0.069, -10.631], [-1.909, -9.981, -10.608], [1.949, -9.944, -10.577], [-0.0, -6.614, -10.591], [-1.898, -3.352, -10.623], [-5.758, -3.34, -10.565], [-3.857, -6.576, -10.486], [-7.7, -0.009, -8.33], [-3.84, -0.016, -8.265], [-1.916, -10.007, -8.248], [1.929, -9.992, -8.224], [0.0, -6.674, -8.238], [-1.915, -3.337, -8.264], [-5.77, -3.332, -8.222], [-3.848, -6.667, -8.162], [1.93, -12.227, -7.478], [-1.93, -12.236, -7.486], [-0.001, -8.888, -7.457], [-0.004, -2.211, -7.47], [-3.836, -2.228, -7.46], [-3.835, -8.896, -7.446], [-1.912, -5.547, -7.45], [-5.781, -5.551, -7.443], [0.0, -2.221, -5.104], [1.923, -12.214, -5.104], [0.0, -8.883, -5.104], [-3.846, -2.221, -5.104], [-1.923, -12.214, -5.104], [-3.846, -8.883, -5.104], [-5.77, -5.552, -5.104], [-1.923, -5.552, -5.104], [-5.77, -1.11, -4.318], [-3.846, -11.104, -4.318], [1.923, -7.773, -4.318], [-1.923, -1.11, -4.318], [0.0, -11.104, -4.318], [-1.923, -7.773, -4.318], [-3.846, -4.442, -4.318], [0.0, -4.442, -4.318], [-5.77, -1.11, -1.963], [-3.846, -11.104, -1.963], [1.923, -7.773, -1.963], [-1.923, -1.11, -1.963], [0.0, -11.104, -1.963], [-1.923, -7.773, -1.963], [-3.846, -4.442, -1.963], [0.0, -4.442, -1.963], [-3.846, 0.0, -1.178], [-1.923, -9.993, -1.178], [-3.846, -6.662, -1.178], [0.0, 0.0, -1.178], [1.923, -9.993, -1.178], [0.0, -6.662, -1.178], [-1.923, -3.331, -1.178], [-5.77, -3.331, -1.178], [-3.846, 0.0, 1.178], [-1.923, -9.993, 1.178], [-3.846, -6.662, 1.178], [0.0, 0.0, 1.178], [1.923, -9.993, 1.178], [0.0, -6.662, 1.178], [-1.923, -3.331, 1.178], [-5.77, -3.331, 1.178], [1.923, -12.214, 1.963], [0.0, -8.883, 1.963], [-1.923, -5.552, 1.963], [-1.923, -12.214, 1.963], [-3.846, -8.883, 1.963], [-5.77, -5.552, 1.963], [0.0, -2.221, 1.963], [-3.846, -2.221, 1.963], [1.923, -12.214, 4.318], [0.0, -8.883, 4.318], [-1.923, -5.552, 4.318], [-1.923, -12.214, 4.318], [-3.846, -8.883, 4.318], [-5.77, -5.552, 4.318], [0.0, -2.221, 4.318], [-3.846, -2.221, 4.318], [-3.846, -11.104, 5.104], [1.923, -7.773, 5.104], [0.0, -4.442, 5.104], [0.0, -11.104, 5.104], [-1.923, -7.773, 5.104], [-3.846, -4.442, 5.104], [-5.77, -1.11, 5.104], [-1.923, -1.11, 5.104], [-0.012, -11.094, 7.46], [1.929, -7.768, 7.459], [-1.935, -7.78, 7.459], [-1.916, -1.115, 7.455], [-3.865, -11.108, 7.468], [-3.847, -4.43, 7.459], [-5.787, -1.115, 7.466], [-0.014, -4.441, 7.459], [-3.846, -0.003, 8.197], [-0.006, -6.667, 8.212], [1.909, -9.983, 8.256], [-1.947, -9.998, 8.252], [-3.844, -6.64, 8.244], [-5.78, -3.342, 8.243], [-1.929, -3.324, 8.266], [-7.706, 0.002, 8.271], [-3.837, 0.002, 10.535], [-0.005, -6.744, 10.556], [1.863, -9.956, 10.617], [-1.966, -10.001, 10.604], [-3.833, -6.6, 10.602], [-5.809, -3.386, 10.603], [-1.92, -3.308, 10.635], [-7.696, 0.01, 10.638], [-3.892, -8.801, 11.409], [-3.92, -2.191, 11.402], [1.865, -12.177, 11.448], [-1.827, -5.558, 11.442], [-0.087, -8.911, 11.521], [-1.858, -12.236, 11.429], [-5.839, -5.632, 11.472], [0.029, -2.226, 11.504], [-3.715, -11.031, 13.156], [-3.822, -4.477, 13.166], [-2.041, -7.727, 13.668], [-2.0, -1.128, 13.4], [1.707, -8.314, 13.817], [0.64, -11.704, 13.935], [-5.817, -0.868, 13.77], [0.164, -4.402, 13.848], [-4.756, -3.116, 15.513], [-0.353, -6.816, 16.136], [-3.752, -8.815, 16.185], [2.717, -11.598, 16.171], [-0.518, -1.435, 16.055], [-5.111, -5.956, 16.41], [-1.091, -10.492, 16.373], [-3.536, -0.642, 16.796], [-2.044, -4.008, 17.057], [-2.587, -13.098, 17.334], [1.487, -8.528, 18.322], [0.228, -5.692, 18.703], [-6.277, -2.872, 17.996], [1.099, -11.511, 18.692], [-2.3, -7.482, 18.725], [-3.611, -10.741, 19.276], [-1.072, -0.7, 19.466], [-0.802, -9.937, 19.921], [-4.872, -5.379, 20.377], [-3.594, -2.507, 19.565], [-1.044, -12.988, 20.122], [-4.515, -8.388, 21.072], [-1.356, -4.13, 21.02], [0.255, -7.74, 21.682]]}}, {"contact_face": "(103)", "contact_strains_percent": [-3.3, -5.4], "area_angstrom2": 102.5, "formula": "Ag18Ca35Si129", "electron_barrier_eV": 0.49, "hole_barrier_eV": 0.63, "interface_energy_J_per_m2": 0.05, "rough_electron_barriers_at_the_semiconductors_upper_and_lower_faces_from_the_field_in_its_middle_eV": [0.56, 0.42], "k_mesh": [4, 2, 1], "largest_force_eV_per_angstrom": 0.037, "relaxation_settled": true, "thickest_mixed_layer_angstrom": 0.6, "contact_atoms": 53, "contact_atoms_over_3.6_angstrom_from_the_semiconductors": 35, "structure_from_the_learned_potential": {"lattice_angstrom": [[-7.693, 0.0, 0.0], [3.846, -13.324, 0.0], [-1.958, -0.089, 40.409]], "species": ["Ca", "Ag", "Ag", "Ca", "Ag", "Ca", "Ca", "Ca", "Ca", "Ca", "Ca", "Si", "Si", "Si", "Si", "Si", "Si", "Si", "Si", "Si", "Si", "Si", "Si", "Si", "Si", "Si", "Si", "Si", "Si", "Si", "Si", "Si", "Si", "Si", "Si", "Si", "Si", "Si", "Si", "Si", "Si", "Si", "Si", "Si", "Si", "Si", "Si", "Si", "Si", "Si", "Si", "Si", "Si", "Si", "Si", "Si", "Si", "Si", "Si", "Si", "Si", "Si", "Si", "Si", "Si", "Si", "Si", "Si", "Si", "Si", "Si", "Si", "Si", "Si", "Si", "Si", "Si", "Si", "Si", "Si", "Si", "Si", "Si", "Si", "Si", "Si", "Si", "Si", "Si", "Si", "Si", "Si", "Si", "Si", "Si", "Si", "Si", "Si", "Si", "Si", "Si", "Si", "Si", "Si", "Si", "Si", "Si", "Si", "Si", "Si", "Si", "Si", "Si", "Si", "Si", "Si", "Si", "Si", "Si", "Si", "Si", "Si", "Si", "Si", "Si", "Si", "Si", "Si", "Si", "Si", "Si", "Si", "Si", "Si", "Si", "Si", "Si", "Si", "Si", "Ca", "Ca", "Si", "Ca", "Ca", "Ca", "Ca", "Ag", "Ag", "Ca", "Ag", "Ca", "Ag", "Ca", "Ag", "Ca", "Ca", "Ca", "Ag", "Ca", "Ag", "Ca", "Ag", "Ca", "Ca", "Ca", "Ag", "Ca", "Ag", "Ca", "Ag", "Ca", "Ca", "Ca", "Ag", "Ca", "Ag", "Ca", "Ag", "Ca", "Ca", "Ca", "Ag"], "cartesian_positions_angstrom": [[-0.653, -0.847, -15.782], [-3.199, -11.218, -15.583], [-4.075, -5.481, -14.336], [-0.448, -9.531, -14.457], [-3.32, -1.098, -13.948], [0.478, -6.289, -13.67], [-3.958, -8.631, -13.743], [-5.774, -3.014, -13.754], [-1.873, -3.602, -13.485], [2.015, -11.982, -13.301], [-1.974, -12.38, -13.121], [-1.836, -7.747, -11.657], [-0.015, -11.033, -11.45], [-1.966, -1.148, -11.535], [1.897, -7.79, -11.51], [0.031, -4.411, -11.4], [-5.746, -1.206, -11.364], [-3.913, -4.51, -11.556], [-3.821, -11.009, -11.348], [-3.812, -6.716, -10.707], [-1.887, -9.889, -10.59], [-3.844, 0.018, -10.611], [-0.016, -0.019, -10.641], [0.007, -6.654, -10.593], [-1.974, -3.363, -10.577], [1.903, -9.955, -10.567], [-5.738, -3.388, -10.519], [-3.825, -6.686, -8.314], [-1.911, -9.975, -8.233], [0.006, -13.306, -8.25], [-0.005, 0.007, -8.267], [0.008, -6.665, -8.239], [-1.932, -3.334, -8.229], [1.929, -9.991, -8.217], [-5.75, -3.348, -8.188], [-1.924, -12.208, -7.477], [-3.837, -8.877, -7.463], [-1.926, -5.565, -7.471], [-3.84, -2.201, -7.454], [-5.741, -5.581, -7.467], [1.927, -12.213, -7.458], [0.008, -8.881, -7.45], [0.004, -2.217, -7.47], [0.0, -2.221, -5.104], [1.923, -12.214, -5.104], [0.0, -8.883, -5.104], [-3.846, -2.221, -5.104], [-1.923, -12.214, -5.104], [-3.846, -8.883, -5.104], [-5.77, -5.552, -5.104], [-1.923, -5.552, -5.104], [-5.77, -1.11, -4.318], [-3.846, -11.104, -4.318], [1.923, -7.773, -4.318], [-1.923, -1.11, -4.318], [0.0, -11.104, -4.318], [-1.923, -7.773, -4.318], [-3.846, -4.442, -4.318], [0.0, -4.442, -4.318], [-5.77, -1.11, -1.963], [-3.846, -11.104, -1.963], [1.923, -7.773, -1.963], [-1.923, -1.11, -1.963], [0.0, -11.104, -1.963], [-1.923, -7.773, -1.963], [-3.846, -4.442, -1.963], [0.0, -4.442, -1.963], [-3.846, 0.0, -1.178], [-1.923, -9.993, -1.178], [-3.846, -6.662, -1.178], [0.0, 0.0, -1.178], [1.923, -9.993, -1.178], [0.0, -6.662, -1.178], [-1.923, -3.331, -1.178], [-5.77, -3.331, -1.178], [-3.846, 0.0, 1.178], [-1.923, -9.993, 1.178], [-3.846, -6.662, 1.178], [0.0, 0.0, 1.178], [1.923, -9.993, 1.178], [0.0, -6.662, 1.178], [-1.923, -3.331, 1.178], [-5.77, -3.331, 1.178], [1.923, -12.214, 1.963], [0.0, -8.883, 1.963], [-1.923, -5.552, 1.963], [-1.923, -12.214, 1.963], [-3.846, -8.883, 1.963], [-5.77, -5.552, 1.963], [0.0, -2.221, 1.963], [-3.846, -2.221, 1.963], [1.923, -12.214, 4.318], [0.0, -8.883, 4.318], [-1.923, -5.552, 4.318], [-1.923, -12.214, 4.318], [-3.846, -8.883, 4.318], [-5.77, -5.552, 4.318], [0.0, -2.221, 4.318], [-3.846, -2.221, 4.318], [-3.846, -11.104, 5.104], [1.923, -7.773, 5.104], [0.0, -4.442, 5.104], [0.0, -11.104, 5.104], [-1.923, -7.773, 5.104], [-3.846, -4.442, 5.104], [-5.77, -1.11, 5.104], [-1.923, -1.11, 5.104], [-1.942, -7.766, 7.45], [-3.866, -4.438, 7.453], [-3.837, -11.104, 7.455], [-1.94, -1.109, 7.464], [0.009, -4.426, 7.458], [1.913, -7.792, 7.467], [0.03, -11.121, 7.477], [-5.786, -1.11, 7.478], [-1.9, -9.994, 8.192], [-1.936, -3.338, 8.212], [-0.015, -6.655, 8.193], [3.823, -13.315, 8.244], [-3.872, -6.653, 8.244], [-3.862, -0.023, 8.288], [1.952, -10.01, 8.292], [-5.766, -3.319, 8.283], [-1.856, -9.942, 10.523], [-1.933, -3.389, 10.557], [-0.051, -6.648, 10.528], [3.74, -13.309, 10.607], [-3.923, -6.599, 10.602], [-3.888, -0.069, 10.676], [1.969, -10.02, 10.677], [-5.789, -3.344, 10.658], [-1.996, -12.157, 11.341], [-3.752, -8.834, 11.416], [-0.075, -2.224, 11.397], [0.059, -8.824, 11.384], [-1.93, -5.575, 11.486], [-5.924, -5.549, 11.517], [1.828, -12.252, 11.582], [-3.785, -2.351, 11.593], [-5.851, -1.055, 13.114], [-0.318, -10.818, 13.415], [-2.969, -8.772, 13.652], [-3.93, -11.539, 13.727], [-1.113, -3.664, 13.77], [-3.99, -6.026, 13.65], [-0.258, -7.135, 13.855], [2.306, -8.953, 14.572], [-4.054, -2.963, 14.255], [-2.62, -0.528, 15.297], [1.505, -4.513, 15.304], [-6.678, -1.722, 16.441], [-1.457, -12.341, 16.055], [-2.629, -9.394, 16.359], [-2.277, -6.205, 16.26], [0.946, -10.334, 16.959], [-5.301, -7.05, 16.939], [-3.717, -3.694, 17.297], [-0.526, -7.738, 17.803], [-3.941, -12.314, 18.245], [-1.392, -1.849, 18.521], [-0.193, -4.735, 17.946], [-4.384, -9.315, 18.948], [-4.014, -0.083, 18.852], [-1.46, -10.037, 19.746], [-2.841, -6.814, 19.842], [1.402, -10.918, 20.104], [-6.508, -2.411, 20.423], [-5.24, -5.137, 21.126], [1.086, -7.747, 20.46], [-2.37, -12.541, 21.016], [-2.62, -3.392, 21.145], [2.447, -13.413, 21.377], [-4.02, -10.074, 22.243], [-4.255, -0.821, 22.012], [-0.003, -5.81, 23.306], [-1.564, -8.263, 22.42], [0.041, -10.831, 23.054], [-0.398, -2.525, 23.164], [-3.948, -6.595, 23.687], [-5.226, -3.261, 23.734], [-2.721, -13.228, 24.0], [-2.249, -4.112, 24.421]]}, "structure_relaxed_in_r2scan": {"lattice_angstrom": [[-7.693, 0.0, 0.0], [3.846, -13.324, 0.0], [-1.917, -0.072, 40.436]], "species": ["Ca", "Ag", "Ag", "Ca", "Ag", "Ca", "Ca", "Ca", "Ca", "Ca", "Ca", "Si", "Si", "Si", "Si", "Si", "Si", "Si", "Si", "Si", "Si", "Si", "Si", "Si", "Si", "Si", "Si", "Si", "Si", "Si", "Si", "Si", "Si", "Si", "Si", "Si", "Si", "Si", "Si", "Si", "Si", "Si", "Si", "Si", "Si", "Si", "Si", "Si", "Si", "Si", "Si", "Si", "Si", "Si", "Si", "Si", "Si", "Si", "Si", "Si", "Si", "Si", "Si", "Si", "Si", "Si", "Si", "Si", "Si", "Si", "Si", "Si", "Si", "Si", "Si", "Si", "Si", "Si", "Si", "Si", "Si", "Si", "Si", "Si", "Si", "Si", "Si", "Si", "Si", "Si", "Si", "Si", "Si", "Si", "Si", "Si", "Si", "Si", "Si", "Si", "Si", "Si", "Si", "Si", "Si", "Si", "Si", "Si", "Si", "Si", "Si", "Si", "Si", "Si", "Si", "Si", "Si", "Si", "Si", "Si", "Si", "Si", "Si", "Si", "Si", "Si", "Si", "Si", "Si", "Si", "Si", "Si", "Si", "Si", "Si", "Si", "Si", "Si", "Si", "Ca", "Ca", "Si", "Ca", "Ca", "Ca", "Ca", "Ag", "Ag", "Ca", "Ag", "Ca", "Ag", "Ca", "Ag", "Ca", "Ca", "Ca", "Ag", "Ca", "Ag", "Ca", "Ag", "Ca", "Ca", "Ca", "Ag", "Ca", "Ag", "Ca", "Ag", "Ca", "Ca", "Ca", "Ag", "Ca", "Ag", "Ca", "Ag", "Ca", "Ca", "Ca", "Ag"], "cartesian_positions_angstrom": [[-0.715, -0.873, -15.823], [-3.222, -11.217, -15.571], [-4.112, -5.466, -14.485], [-0.486, -9.558, -14.502], [-3.281, -1.104, -14.044], [0.488, -6.3, -13.681], [-3.97, -8.58, -13.768], [-5.762, -3.008, -13.743], [-1.895, -3.636, -13.494], [2.025, -11.97, -13.276], [-1.954, -12.406, -13.119], [-1.84, -7.769, -11.64], [-0.013, -11.037, -11.434], [-1.959, -1.142, -11.534], [1.894, -7.806, -11.506], [0.027, -4.411, -11.405], [-5.772, -1.198, -11.339], [-3.914, -4.501, -11.54], [-3.806, -11.013, -11.337], [-3.815, -6.711, -10.719], [-1.881, -9.898, -10.576], [-3.845, 0.004, -10.615], [-0.029, -0.018, -10.627], [0.002, -6.658, -10.614], [-1.977, -3.354, -10.584], [1.91, -9.966, -10.567], [-5.743, -3.388, -10.52], [-3.827, -6.69, -8.325], [-1.911, -9.982, -8.226], [0.004, -13.31, -8.258], [-0.011, 0.005, -8.264], [0.006, -6.662, -8.254], [-1.933, -3.333, -8.236], [1.926, -9.997, -8.219], [-5.758, -3.346, -8.192], [-1.926, -12.214, -7.473], [-3.839, -8.879, -7.46], [-1.93, -5.564, -7.476], [-3.843, -2.204, -7.456], [-5.743, -5.578, -7.472], [1.922, -12.217, -7.453], [0.007, -8.875, -7.45], [-0.002, -2.218, -7.467], [0.0, -2.221, -5.104], [1.923, -12.214, -5.104], [0.0, -8.883, -5.104], [-3.846, -2.221, -5.104], [-1.923, -12.214, -5.104], [-3.846, -8.883, -5.104], [-5.77, -5.552, -5.104], [-1.923, -5.552, -5.104], [-5.77, -1.11, -4.318], [-3.846, -11.104, -4.318], [1.923, -7.773, -4.318], [-1.923, -1.11, -4.318], [0.0, -11.104, -4.318], [-1.923, -7.773, -4.318], [-3.846, -4.442, -4.318], [0.0, -4.442, -4.318], [-5.77, -1.11, -1.963], [-3.846, -11.104, -1.963], [1.923, -7.773, -1.963], [-1.923, -1.11, -1.963], [0.0, -11.104, -1.963], [-1.923, -7.773, -1.963], [-3.846, -4.442, -1.963], [0.0, -4.442, -1.963], [-3.846, 0.0, -1.178], [-1.923, -9.993, -1.178], [-3.846, -6.662, -1.178], [0.0, 0.0, -1.178], [1.923, -9.993, -1.178], [0.0, -6.662, -1.178], [-1.923, -3.331, -1.178], [-5.77, -3.331, -1.178], [-3.846, 0.0, 1.178], [-1.923, -9.993, 1.178], [-3.846, -6.662, 1.178], [0.0, 0.0, 1.178], [1.923, -9.993, 1.178], [0.0, -6.662, 1.178], [-1.923, -3.331, 1.178], [-5.77, -3.331, 1.178], [1.923, -12.214, 1.963], [0.0, -8.883, 1.963], [-1.923, -5.552, 1.963], [-1.923, -12.214, 1.963], [-3.846, -8.883, 1.963], [-5.77, -5.552, 1.963], [0.0, -2.221, 1.963], [-3.846, -2.221, 1.963], [1.923, -12.214, 4.318], [0.0, -8.883, 4.318], [-1.923, -5.552, 4.318], [-1.923, -12.214, 4.318], [-3.846, -8.883, 4.318], [-5.77, -5.552, 4.318], [0.0, -2.221, 4.318], [-3.846, -2.221, 4.318], [-3.846, -11.104, 5.104], [1.923, -7.773, 5.104], [0.0, -4.442, 5.104], [0.0, -11.104, 5.104], [-1.923, -7.773, 5.104], [-3.846, -4.442, 5.104], [-5.77, -1.11, 5.104], [-1.923, -1.11, 5.104], [-1.941, -7.766, 7.454], [-3.865, -4.436, 7.461], [-3.841, -11.102, 7.452], [-1.94, -1.113, 7.465], [0.011, -4.431, 7.464], [1.917, -7.789, 7.472], [0.032, -11.117, 7.473], [-5.786, -1.111, 7.478], [-1.901, -9.996, 8.193], [-1.931, -3.34, 8.225], [-0.013, -6.659, 8.208], [3.821, -13.313, 8.246], [-3.868, -6.648, 8.256], [-3.862, -0.016, 8.281], [1.953, -10.004, 8.29], [-5.768, -3.319, 8.295], [-1.867, -9.929, 10.527], [-1.93, -3.391, 10.576], [-0.036, -6.651, 10.546], [3.743, -13.302, 10.605], [-3.922, -6.599, 10.614], [-3.887, -0.069, 10.655], [1.958, -10.017, 10.668], [-5.784, -3.34, 10.669], [-1.989, -12.154, 11.329], [-3.771, -8.838, 11.419], [-0.07, -2.208, 11.387], [0.06, -8.827, 11.392], [-1.923, -5.582, 11.49], [-5.914, -5.538, 11.525], [1.821, -12.25, 11.555], [-3.782, -2.331, 11.562], [-5.821, -1.05, 13.099], [-0.312, -10.824, 13.407], [-2.976, -8.807, 13.653], [-3.934, -11.554, 13.666], [-1.134, -3.646, 13.765], [-3.969, -6.055, 13.65], [-0.28, -7.119, 13.846], [2.255, -8.924, 14.538], [-4.069, -2.969, 14.321], [-2.597, -0.551, 15.342], [1.487, -4.52, 15.249], [-6.636, -1.73, 16.419], [-1.442, -12.339, 16.068], [-2.652, -9.386, 16.36], [-2.299, -6.187, 16.3], [0.972, -10.321, 16.98], [-5.312, -7.043, 16.932], [-3.744, -3.705, 17.324], [-0.522, -7.736, 17.78], [-3.932, -12.33, 18.284], [-1.399, -1.845, 18.495], [-0.193, -4.722, 17.918], [-4.379, -9.336, 18.95], [-4.011, -0.07, 18.876], [-1.458, -10.036, 19.754], [-2.827, -6.821, 19.808], [1.406, -10.917, 20.126], [-6.52, -2.407, 20.424], [-5.228, -5.131, 21.055], [1.092, -7.749, 20.432], [-2.38, -12.539, 21.02], [-2.625, -3.399, 21.139], [2.445, -13.415, 21.394], [-4.032, -10.072, 22.251], [-4.252, -0.806, 21.996], [-0.021, -5.815, 23.296], [-1.578, -8.292, 22.486], [0.046, -10.847, 23.056], [-0.408, -2.542, 23.173], [-3.952, -6.586, 23.664], [-5.225, -3.271, 23.729], [-2.724, -13.262, 23.985], [-2.247, -4.106, 24.427]]}}], "notes_on_the_results": {"notes": ["a negative interface energy may mean that the two crystals gain by reacting, or may come from where a free chemical potential was put in its range. The barrier is that of the arrangements found, and another search could give a different one", "the search could add or remove atoms at the chemical potentials given, as if from a reservoir, and the interface energy includes what that gained; had the two crystals been their only source, with pure elements left over, the same cells would give 0.08 J/m², or less if those elements reacted in turn"]}, "run_times": ["structure search with the learned potential PET-MAD, 2 runs (175 to 182 atoms): 819 to 877 s each on 16 vCPUs (Intel Xeon).", "r²SCAN relaxation in our DFT code, 2 runs (175 to 182 atoms): 204 to 378 s each on 16 vCPUs (Intel Xeon).", "r²SCAN single point in our DFT code (175 atoms): 820 s on 16 vCPUs (Intel Xeon).", "r²SCAN single point in our DFT code (182 atoms): 131 s on 16 vCPUs (AMD EPYC)."]}